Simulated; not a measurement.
{"formula": "K3Li2Ba3Al4O2(BO3)6F", "space_group": "P-62c", "property": "band gap under pressure", "method": {"name": "r²SCAN, from cells of slightly less and more volume with the shape and atoms relaxed, at 0 K", "program": "dft", "known_error": "In our tests of r²SCAN on nine mostly stiff crystals without moments, the gap's dE/d ln V was on average 1.0 eV from the measured one and its dE/dP 7 meV per GPa, though a soft crystal's error per GPa can be many times that."}, "notes": ["The remaining notes are on the crystal's structure and ground state.", "The gap in r²SCAN is typically 20 to 30% too narrow, by our tests."], "caution": "Some of these results are doubtful; see the notes after them.", "structure": {"cell": {"a": 8.756, "c": 16.467}, "sites": [["K", "6g", 0.2943, 0, 0], ["Li", "4e", 0, 0, 0.1109], ["Ba", "6h", 0.0115, 0.3155, 0.25], ["Al", "4f", "1/3", "2/3", 0.1036], ["Al", "4f", "1/3", "2/3", 0.6044], ["B", "12i", 0.0058, 0.6566, 0.641], ["O", "4f", "1/3", "2/3", 0.5002], ["O", "12i", 0.0646, 0.8302, 0.6441], ["O", "12i", 0.1169, 0.585, 0.6409], ["O", "12i", 0.1746, 0.7114, 0.1432], ["F", "2a", 0, 0, 0]], "relaxed_in": "r²SCAN", "starting_structure": "a calculated one from the Materials Project"}, "values": {"gap_slope_with_pressure_meV_per_GPa": 48.2, "gap_slope_with_log_volume_eV": -3.64, "least_direct_gap_slope_with_log_volume_eV": null, "hydrostatic_bulk_modulus_GPa": 75.6}, "ground_state": {"method": "r²SCAN", "program": "dft", "energy_above_hull_meV_per_atom": 4, "band_gap_eV": 4.74, "magnetic_order": "none"}, "notes_on_the_results": {"notes": ["With 2% less and more volume (steps of 0.02 in ln V), and the shape and atoms relaxed, the pressure changes by +1.59 and −1.44 GPa, which is a bulk modulus of 75.6 GPa. Each 1% of volume changes a by 0.24% and c by 0.52%.", "The r²SCAN gap changes by +73 meV when squeezed and by −73 meV when stretched, so dE/d ln V is −3.64 eV and dE/dP is 48.2 meV per GPa.", "The least direct gap is given no slope, since the cell folds the bands of a smaller one.", "Its elastic constants didn't settle whether the structure is mechanically stable, and these results are for it with its symmetry kept."]}, "run_times": {"this_property": ["r²SCAN relaxation in a fixed cell, 5 runs (78 atoms, 75 k-points): from 52 s (3 steps) to 3.0 min (6 steps) on 16 vCPUs (Intel Xeon), summing to 8.8 min.", "r²SCAN single point with band energies, 3 runs (78 atoms, 18 k-points, bands at 14 k-points): 33 to 39 s each on 16 vCPUs (Intel Xeon), summing to 1.8 min.", "Together these used 2.8 vCPU-hours."]}}